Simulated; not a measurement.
{"step": "W(N(CH3)2)2* → W(N(CH3)2)* + N(CH3)2*", "face": "tetragonal WSi₂(112)", "about": "Part of a network of reactions for the thermal atomic layer deposition of WSi2 on itself. The slab was cut from the crystal at rev-vdW-DF2's lattice (a = 3.226, c = 7.858 Å), and is 8.4 Å thick, with its lowest 57% of atoms held and Si outermost. In rev-vdW-DF2 it had the lowest surface energy of 19 endings of 9 low-index faces that aren't polar, each in its smallest cell, at chemical potentials midway between those of the film's equilibria with its two neighbouring solids. In rev-vdW-DF2's tests of this slab with Cl, CO and an adatom, a finer k-mesh than the energies' moved an energy of adsorption by up to 0.005 eV (0.3%), a wider cell (where the site was the same) by 0.04 eV (2.4%), and more held layers by 0.09 eV (5.5%), where the percentages are of those energies' mean size. Its outer atoms shift off their symmetric places, in patterns that lie within 0.02 eV a cell of one another. The film is taken to be this form of the crystal, though it may grow in another, or be amorphous.", "method": "Plane-wave PAW DFT in our DFT code. rev-vdW-DF2 made the structures and vibrations, from starts that learned potentials proposed, and r²SCAN+rVV10, optB88-vdW and RPBE are single points on those structures. optB88-vdW is close kin to rev-vdW-DF2, so their agreement shows little, and RPBE has no dispersion, so it binds large fragments too weakly. A star marks what is adsorbed. Each fragment is alone in its cell on a clean face, where a film that grows is crowded and rough. Energies are electronic, with no zero-point energy unless they say so. The slab is W24Si60, with its lowest 48 atoms held, in a cell of 1.24 nm² by 25 Å, with a dipole correction. Its k-mesh is 2×2 shifted for structures and 3×3 for energies, which are extrapolated from a Gaussian smearing of 0.2 eV. Each energy had a search for lower electronic states. rev-vdW-DF2's also tested for a magnet, and the other methods have spin only where it found one. Wavenumbers are with the slab held still, so by the reduced mass the stretch of a bond to one of its atoms is too low, by up to about half where that atom is much the lighter. Reactants and products are each at their lowest found, and apart, from runs that aren't among those timed here. Atoms count as bonded within 1.22 times the sum of their covalent radii plus 0.1 Å, and hollows of different stacking aren't told apart.", "search": "The learned potential PET-MAD began 18 scans and 40 guesses with the bonds half made, and refined the lowest, which it also tried at 24 other places. Another learned potential climbed from 32 copies of the lowest tops. DFT tried 3 of the lowest paths, and a lower one may exist. Moves between sites and conformers are taken to be faster than the step. One calculator jumped between all these structures, which is the likely cause of any warning on its trajectory's energy.", "known_errors": ["Against 15 barriers of small molecules on Ru, Rh, Ir and NiAl, derived from measurements (three are those of functionals that match molecular beams, one of them RPBE), the mean absolute error was 0.41 eV (46% of the mean size) in rev-vdW-DF2, 0.50 (55%) in r²SCAN+rVV10, 0.35 (39%) in optB88-vdW and 0.16 (18%) in RPBE. On average rev-vdW-DF2 put the 7 from the gas 0.56 eV (77%) too low, the 5 splittings on the surface 0.29 eV (31%) too low and the 3 recombinations 0.28 eV (22%) too high. In rev-vdW-DF2, 29 differences between them of over 0.2 eV (0.87 on average) were 58% off, and 86% had the right sign. So rev-vdW-DF2 missed our pass mark (0.2 eV and 25%, with differences under 50% off and 85% right in sign). RPBE met it. Trends between faces are barely tested. No measured case had a halogen, a precursor or a large ligand, or was on Mo or a silicide.", "In all 26 whole reactions that were checked against tabulated enthalpies (of metal halides, carbonyls and RuO₄), all four methods put the way from the gaseous precursor to the film too far uphill, by a mean 1.6 to 1.9 eV a molecule (47% to 57% of the mean size). Their spread doesn't show this error, and how it's shared among the steps is unknown.", "A random 162 steps were searched again on PET-MAD alone, about three times as hard and from another seed. In rev-vdW-DF2 its top was over 0.1 eV lower (about 14% of a typical barrier) in 24, and that much higher in 11. Only 10 of the lower ones were converged saddles that lead to the products, and those were at most 0.5 eV lower.", "As a test of the program alone, VASP made r²SCAN+rVV10 single points on the same structures for 1099 steps of smaller fragments without spin. Its barriers differed from our DFT code's by a mean 0.004 eV (0.6% of their mean size), and by at most 0.03."], "outcome": "The top is a saddle that was converged on DFT's forces, with a negative curvature along its mode. DFT relaxations from its two sides gave the structures before and after it. Those could stop at 0.05 eV/Å, so either may be a shelf and no true minimum.", "top_above_the_reactants_eV": {"rev-vdW-DF2": 0.41, "r²SCAN+rVV10": 0.5, "optB88-vdW": 0.37, "RPBE": 0.15, "range": "0.35 eV, 98% of their mean size (0.13 eV without RPBE)"}, "reaction_energy_eV": {"rev-vdW-DF2": -0.02, "r²SCAN+rVV10": 0.01, "optB88-vdW": -0.06, "RPBE": -0.58, "range": "0.59 eV, 352% of their mean size (0.07 eV without RPBE)", "signs": "too near zero to tell"}, "rates": {"about": "By transition-state theory, at kT/h over the highest in free energy of the top and the two sides, with no tunnelling, diffusion or count of equivalent paths. Where two fragments meet, a constant is per site, and is to be multiplied by both coverages. The adsorbate's atoms vibrate harmonically on a rigid slab, with imaginary modes and those under 50 cm⁻¹ raised to that, which understates the entropy of what is loosely bound.", "°C": [200, 300, 400], "forward": {"rev-vdW-DF2_zero_point_change_to_the_top_eV": -0.05, "rev-vdW-DF2_prefactor_over_the_top_at_300_°C_per_s": "8.8e+13", "log10_rate_constant_per_s": {"rev-vdW-DF2": [10.0, 10.8, 11.3], "r²SCAN+rVV10": [9.2, 10.0, 10.7], "optB88-vdW": [10.6, 11.2, 11.7], "RPBE": [12.9, 13.1, 13.1], "range": [3.7, 3.1, 2.4], "range_without_RPBE": [1.4, 1.2, 1.0]}}, "backward": {"rev-vdW-DF2_zero_point_change_to_the_top_eV": 0.0, "rev-vdW-DF2_prefactor_over_the_top_at_300_°C_per_s": "2.3e+11", "log10_rate_constant_per_s": {"rev-vdW-DF2": [6.7, 7.5, 8.0], "r²SCAN+rVV10": [6.1, 7.0, 7.7], "optB88-vdW": [6.8, 7.6, 8.1], "RPBE": [3.6, 4.9, 5.7], "range": [3.2, 2.7, 2.4], "range_without_RPBE": [0.7, 0.6, 0.4]}}}, "in_rev-vdW-DF2": {"apart": {"W(N(CH3)2)2*": "W to 5 Si and 2 W; N to 1 Si (×2)", "W(N(CH3)2)*": "W to 5 Si and 2 W", "N(CH3)2*": "N to 1 Si"}, "along_the_path": {"before": {"eV_against_the_top_on_the_structures_mesh": -0.2, "parting_W1–N15_Å": 2.26, "bonded": "W to 5 Si and 2 W; N to 1 Si"}, "top": {"eV_against_the_top_on_the_structures_mesh": 0.0, "parting_W1–N15_Å": 2.92, "bonded": "W to 5 Si and 2 W; N to 1 Si"}, "after": {"eV_against_the_top_on_the_structures_mesh": -0.08, "parting_W1–N15_Å": 3.46, "bonded": "W to 5 Si and 2 W; N to 1 Si"}}, "at_the_top": {"bonds_to_the_slab_Å": {"W1–Si(s)": [2.47, 2.5, 2.6, 2.61, 2.61], "W1–W(s)": [3.17, 3.26], "N15–Si(s)": [1.78]}, "own_bonds_Å": {"W1–N6": 1.97, "C2–N6": 1.46, "N6–C7": 1.46, "C11–N15": 1.46, "N15–C16": 1.46}, "bader_charge_e": -0.46, "bader_charges_e": {"W1": 0.62, "C2": 0.34, "N6": -1.09, "C7": 0.33, "C11": 0.33, "N15": -1.38, "C16": 0.32}, "work_function_eV": {"clean": 4.63, "with_it": 3.77}, "d_band_centre_of_the_bonded_atoms_when_clean_eV": -0.31, "largest_move_of_a_slab_atom_Å": 0.29, "wavenumbers_cm-1": "22i 47 52 82 93 106 111 140 148 189 192 204 216 246 273 275 291 317 343 525 537 921 940 1027 1035 1049 1070 1102 1114 1129 1138 1225 1226 1379 1385 1402 1406 1414 1415 1423 1428 1428 1437 1444 1455 2864 2872 2872 2877 2917 2923 2940 2944 2981 3004 3010 3043", "structure_Å": "W1 0.00 0.00 0.77; C2 -0.27 -0.78 3.68; H3 -1.26 -1.03 3.28; H4 -0.39 -0.12 4.56; H5 0.21 -1.71 4.02; N6 0.55 -0.13 2.66; C7 1.91 0.10 3.13; H8 1.89 0.70 4.06; H9 2.42 -0.86 3.35; H10 2.50 0.65 2.38; C11 -2.26 2.17 2.61; H12 -1.50 2.75 2.06; H13 -3.18 2.79 2.67; H14 -1.90 1.98 3.63; N15 -2.52 0.91 1.92; C16 -3.53 0.11 2.62; H17 -3.62 -0.88 2.15; H18 -4.52 0.60 2.58; H19 -3.25 -0.02 3.68; Si(s) -0.08 0.04 -1.84; W(s) -0.87 2.47 -1.18; W(s) 2.38 -0.73 -1.21; Si(s) 1.50 1.61 -0.35; Si(s) -1.68 -1.56 -0.49; Si(s) -2.38 0.84 0.15; Si(s) 0.74 -2.26 0.00"}}, "run_times": ["a search for a fragment's poses with the learned potential PET-MAD (103 atoms): 932 s on 16 vCPUs (AMD EPYC).", "a search for a step's saddles with the learned potential PET-MAD (103 atoms): 1,285 s on 16 vCPUs (Intel Xeon).", "rev-vdW-DF2 search for a saddle and its ends in our DFT code, with the learned potential PET-MAD choosing the steps, 2 runs (103 atoms): 1,261 to 1,871 s each on 16 vCPUs (AMD EPYC, Intel Xeon).", "rev-vdW-DF2 relaxation of a slab in our DFT code (84 atoms): 26 s on 16 vCPUs (AMD EPYC).", "rev-vdW-DF2 single point on a slab in our DFT code, with a search for lower electronic states, 3 runs (84 to 103 atoms): 16 to 261 s each on 16 vCPUs (AMD EPYC).", "r²SCAN+rVV10 single point on a slab in our DFT code, with a search for lower electronic states, 2 runs (84 to 103 atoms): 82 to 223 s each on 16 vCPUs (AMD EPYC, Intel Xeon).", "optB88-vdW single point on a slab in our DFT code, with a search for lower electronic states, 2 runs (84 to 103 atoms): 29 to 242 s each on 16 vCPUs (AMD EPYC, Intel Xeon).", "RPBE single point on a slab in our DFT code, with a search for lower electronic states, 2 runs (84 to 103 atoms): 19 to 29 s each on 16 vCPUs (AMD EPYC).", "searches for saddles and their ends with a learned potential, and not DFT (103 atoms): 37 s on one shared H100.", "rev-vdW-DF2 force constants of an adsorbate by finite differences in our DFT code, 4 runs (103 atoms): 378 to 847 s each on 16 vCPUs (AMD EPYC, Intel Xeon)."]}